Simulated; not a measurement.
{"formula": "Sr3Au4Sn2", "space_group": "C2/m", "property": "Mössbauer parameters", "of": {"nucleus": "119Sn"}, "method": {"name": "r²SCAN", "program": "dft", "known_error": "In our tests its isomer shifts missed 27 measured ones by 0.12 mm/s on average, and its splittings were typically a quarter off, and too large for tin(II)."}, "notes": ["The parameters are for atoms at rest. Velocities are for the γ ray of 23.87 keV. The splitting has the sign of eQVzz, for the excited level's tabulated quadrupole moment Q of −132 mb (Stone, IAEA, INDC(NDS)-0833, 2021).", "The isomer shift is against CaSnO₃ or SnO₂, from the density at the nucleus by a straight line that is fitted to the measured shifts of 27 sites. How well it ranks similar crystals hasn't been tested.", "Spin–orbit coupling is left out, which can move the gradients at and beside Au and Sn. In our tests it moved some heavy elements' by next to nothing, and Bi's in Bi₂Se₃ by over half."], "values": {"sites": {"Sn": {"isomer_shift_mm_per_s": 2.03, "quadrupole_splitting_mm_per_s": -1.28, "Vzz_1e21_V_per_m2": 14.8, "asymmetry": 0.49, "Vzz_axis": "at 83° to its shortest bond (to Au)"}}}, "structure": {"cell": {"a": 11.71, "b": 4.726, "c": 9.301, "beta": 112.52}, "sites": [["Sr", "2a", 0, 0, 0], ["Sr", "4i", 0.3644, 0, 0.3064], ["Au", "4i", 0.0903, 0, 0.4235], ["Au", "4i", 0.279, 0, 0.9359], ["Sn", "4i", 0.3394, 0, 0.6719]], "relaxed_in": "r²SCAN", "starting_structure": "a calculated one from the Alexandria database"}, "ground_state": {"method": "r²SCAN", "program": "dft", "energy_above_hull_meV_per_atom": 46, "magnetic_order": "none"}, "notes_on_the_results": {"notes": ["By Löwdin's projections, Sn's valence shell holds 1.45 s and 3.03 p electrons, of which the p orbital along the axis of Vzz holds 0.91 electrons, and the two across it 1.06 each on average. These counts move charge from anions to cations, so they compare only between sites with like neighbours, and to about 0.03 electron. In our tests an imbalance of under 0.2 electron followed the gradient poorly. In a few test crystals an s electron was worth about +3.6 mm/s of shift, and a p electron −0.4."]}, "run_times": {"this_property": ["r²SCAN single point with electric field gradients, 2 runs (9 atoms): 19 s (810 k-points) and 36 s (1,728 k-points) on 16 vCPUs (AMD EPYC).", "r²SCAN single point (9 atoms, 480 k-points): 18 s on 16 vCPUs (AMD EPYC).", "Together these used 19 vCPU-minutes."]}}